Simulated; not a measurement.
{"formula": "CoSbS", "space_group": "Pbca", "property": "point defect", "of": {"defect": "Co vacancy"}, "method": {"name": "HSE06 supercell at one k-point, with the atoms held where r²SCAN left them after a search in PBEsol, and corrected for its size", "program": "VASP 6.6.1, with our DFT code for the band gap and the permittivities, and pydefect 0.10.1 for the correction"}, "notes": ["Charges from +3 to −3 were calculated, in a supercell of 96 atoms whose images lie 11.8 Å apart. There, at one mean-value k-point, away from Γ, VASP relaxed 15 defect structures with PBEsol, and then, with r²SCAN, the best at each charge that the defect held. A relaxation stops, often at its first step in the second functional, once it is predicted to gain under 4 meV more in the first or 8 meV in the second, and that gain is counted. One that runs out of steps may have up to 50 meV left. The size correction (after Kumagai and Oba) uses a static permittivity of 25 to 29 by axis.", "VASP then ran HSE06 on four of the defect's structures and on the perfect cell, with the atoms held. Those are the states that were stable in r²SCAN or might become so, and the hybrid hasn't tested any other charge. The valence-band top is the perfect cell's highest level, moved by r²SCAN's step from its k-point to the true top, and the gap of 1.0 eV is HSE06's by our DFT code. These values leave out spin–orbit coupling, which hardly changes the ground state's gap."], "caution": "Some of these results are doubtful; see the notes after them.", "structure": {"cell": {"a": 5.845, "b": 5.924, "c": 11.669}, "sites": [["Co", "8c", 0.0152, 0.1801, 0.1401], ["Sb", "8c", 0.1297, 0.1916, 0.9305], ["S", "8c", 0.1254, 0.5563, 0.1859]], "relaxed_in": "r²SCAN", "starting_structure": "a calculated one from the Materials Project"}, "values": {"stable_charges": null, "transition_levels": null}, "ground_state": {"method": "r²SCAN", "program": "our DFT code", "energy_above_hull_meV_per_atom": 50, "magnetic_order": "none"}, "notes_on_the_results": {"notes": ["Its levels in HSE06 aren't settled, since not every run finished soundly.", "Counting from the valence-band top, the study from r²SCAN's energies, in the same gap, has (0/−1) at 0.18 eV.", "These further numbers aren't settled. By HSE06's own states, at −1 and −3, (−1/−3) lies 0.05 eV below the conduction-band bottom.", "The remaining notes are on the crystal's structure and ground state.", "The crystal lies 50 meV per atom above another structure of this formula, a measured one (COD 9004094) in space group Pbca too but with its atoms arranged differently.", "In r²SCAN, a gap as narrow as this crystal's is often half the real one, or less."], "on_the_method": {"known_error": "This sort of defect wasn't checked systematically, but donors' levels deeper than 0.1 eV were 0.3 eV from measured ones on average, and anion vacancies' 0.5 eV."}}, "run_times": {"this_property": ["Our DFT code, r²SCAN single point (24 atoms, 24 k-points): 30 s on 4 vCPUs (Intel Xeon).", "Our DFT code, HSE06 single point with band energies (24 atoms, 75 k-points, bands at 8 k-points): 9.8 min on 32 vCPUs (Intel Xeon).", "Our DFT code, HSE06 single point (24 atoms, 75 k-points): 4.2 min on 32 vCPUs (Intel Xeon).", "Our DFT code, r²SCAN single point with band energies (24 atoms, 75 k-points, bands at 4 k-points): 44 s on 4 vCPUs (Intel Xeon).", "Our DFT code, r²SCAN DFPT Γ-point phonons, permittivity and Born charges with their ground state (24 atoms, 100 k-points, further k-points of its own for the field's response): 8.1 min on 16 vCPUs (Intel Xeon).", "pydefect, finite-size charge corrections, 19 runs: 1 to 4 s each on 4 vCPUs, summing to 44 s.", "Its runs, timed or not, include those on the perfect crystal, and the semilocal search for the defect's structures."]}}